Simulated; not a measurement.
{"formula": "AlPSe", "space_group": "P2_1/m", "property": "refractive index and optical absorption", "method": {"name": "r²SCAN+rVV10 by independent particles, moved to HSE06's gap, without excitons, local fields, phonons or spin–orbit coupling", "program": "dft", "known_error": "In our tests on 54 crystals with direct gaps over 1.2 eV, it missed the refractive index measured below the gap by 3% on average, while Abbe numbers were about a quarter too high, and absorption near the edge was often only half the measured."}, "notes": ["Local fields would lower the index and the absorption most for light polarised perpendicular to its layers. In our tests on four layered semiconductors, that index less the one within the layers was 0.2 to 0.6 too high, so a large birefringence may be half the real one, and a small one many times too small or of the wrong sign.", "The onsets share the error of HSE06's gap. In our tests on 150 semiconductors to which it gave 1 to 4 eV, HSE06 missed the measured gap by 0.3 eV on average, and was up to about 1 eV too narrow in ionic ones.", "Coordinates of k are in the reciprocal axes of the conventional cell."], "caution": "Some of these results are doubtful; see the notes after them.", "values": {"refractive_index_at_long_wavelengths": 2.46, "electronic_permittivity": 6.07, "refractive_index_at_589_nm": 2.61, "refractive_index_at_589_nm_by_polarisation": {"at 10° from a": 2.43, "at 27° from c": 2.61, "along b": 2.79}, "birefringence_at_long_wavelengths": 0.283, "birefringence_at_589_nm": 0.355, "abbe_number": null, "onset_of_direct_absorption_at_1_per_μm_eV": 2.76, "onset_above_band_gap_eV": 1.17, "onset_of_direct_absorption_at_10_per_μm_eV": 3.99, "direct_absorption_at_589_nm_per_μm": 0.53, "efficiency_of_an_ideal_solar_cell_0.5_μm_thick_by_direct_absorption_percent": 11.1}, "structure": {"cell": {"a": 6.289, "b": 3.584, "c": 6.947, "beta": 106.85}, "sites": [["Al", "2e", 0.1043, 0.25, 0.3665], ["P", "2e", 0.125, 0.25, 0.0374], ["Se", "2e", 0.7285, 0.25, 0.409]], "relaxed_in": "r²SCAN+rVV10", "starting_structure": "a calculated one from the Alexandria database"}, "ground_state": {"method": "r²SCAN+rVV10", "program": "dft", "energy_above_hull_meV_per_atom": 139, "magnetic_order": "none"}, "notes_on_the_results": {"notes": ["Every transition is moved up by 0.59 eV, which makes the least direct gap 1.66 eV, as in HSE06. The band gap in HSE06 is 1.59 eV, and without phonons nothing is absorbed between the two.", "The transition across r²SCAN+rVV10's least direct gap, at a point near k = (0.38, 0, −0.06), is weak: its Kane energy 2|p|²/m is 0.04 eV, as a mean over polarisations. The first transition at that point whose mean Kane energy is 1 eV or more lies 2.24 eV higher.", "Direct absorption that is under 1 per μm, but can still matter in a thick piece, begins at the least direct gap of 1.66 eV.", "Some polarisation reaches 1 per μm at 2.10 eV, but from 2.19 to 2.72 eV none does, and only at 3.27 eV do they all. The first polarisation lies at 47° from a and the last along b, 90° apart. In between, the strongest absorption falls back to 0.58 per μm, at 2.68 eV.", "Up to 9 eV, the mean ε₂, smoothed by 0.1 eV, has peaks of 9.2 at 4.8 eV and 13 at 6.3 eV.", "Light of 589 nm lies above the direct gap, so the index there is the real part of a complex one, which we haven't tested and which can change fast with the wavelength. The mean index rises by 0.1031 from 656 to 486 nm, for an Abbe number of 15.7, which doesn't count, since the crystal absorbs at or near those wavelengths.", "Sunlight (AM1.5G) offers 25.7 mA/cm² above the band gap of 1.59 eV, of which a film 500 nm thick on a mirror, with no reflection at its front, absorbs 9.5 by direct transitions. With only the radiative loss of a perfect absorber with that gap, a film's efficiency would be 11.1%.", "A weaker band lies below the main absorption, and the onset at 1 per μm may be either's.", "The remaining notes are on the crystal's structure and ground state.", "At its size, the gap in r²SCAN+rVV10 is typically 20 to 40% too narrow, by our tests, and can be under half the real one."]}, "run_times": {"this_property": ["HSE06 single point with band energies (6 atoms, 96 k-points, bands at 4 k-points): 9 s on 16 vCPUs (AMD EPYC).", "r²SCAN+rVV10 single point with independent-particle optics (6 atoms, 120 k-points, 60-point k-mesh for the optics, 52 bands, k·p interpolation between the k-points): 23 s on 4 vCPUs (AMD EPYC).", "r²SCAN+rVV10 single point with independent-particle optics (6 atoms, 120 k-points, 1 k-point for the optics, 10 empty bands): 11 s on 4 vCPUs (AMD EPYC).", "Together these used 4.7 vCPU-minutes."]}}